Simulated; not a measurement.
{"formula": "KBi4F13", "space_group": "I-4", "property": "relaxed structure and formation energy", "method": {"name": "r²SCAN", "program": "dft", "known_error": "On oxides and halides in our tests, it missed measured formation enthalpies by 0.07 eV per atom and volumes by 1% on average. Its competing phases and elements may have used any of our builds. Put on one zero, their energies agreed within 0.13 meV per atom in nine of ten, but about one magnetic run in fifty ended in another state."}, "notes": ["A learned potential took the relaxation's first steps, and DFT finished it. No distortion of lower symmetry was looked for, except any that an order of spins or orbitals brings, so the crystal may be unstable against one.", "The values with spin–orbit coupling rest on a further run, with no atom moved. All the others leave it out. In our tests on four compounds of Pb, formation energies lay 0.12 eV per atom below measured enthalpies on average without the coupling, and 0.03 below with it.", "The hull is built from a list of measured and predicted phases of these elements, in the same method. Most of those were relaxed by a learned potential and then loosely by DFT, which in a few left the potential's cell as it was.", "Without spin–orbit coupling, which lowers free atoms of Tl, Pb, Bi and Po, the cohesive energy is too high.", "A label such as F1 counts that element's sites, in the structure's order.", "The formation energy is relative to bcc K, rhombohedral Bi and F₂ molecules.", "Our list of phases has no other structure of this formula, so none was compared.", "Without spin–orbit coupling, the gap in r²SCAN of a compound of Pb, Bi or Po can be far wider than the real one, as it is in PbTe and Bi₂Te₃.", "With spin–orbit coupling a gap in r²SCAN is usually too narrow, so it needn't be nearer the real one than the gap without."], "structure": {"cell": {"a": 9.131, "c": 6.227}, "sites": [["K", "2a", 0, 0, 0], ["Bi", "8g", 0.0552, 0.2998, 0.5072], ["F", "2c", 0, 0.5, 0.25], ["F", "8g", 0.0636, 0.3579, 0.893], ["F", "8g", 0.0879, 0.8561, 0.6723], ["F", "8g", 0.118, 0.7664, 0.2759]], "relaxed_in": "r²SCAN", "before_relaxation": {"source": "a guess, made by putting other elements into another crystal's structure, and relaxing or resizing it with learned potentials", "space_group": "I-4", "cell": {"a": 9.159, "c": 6.153}, "sites": [["K", "2a", 0, 0, 0], ["Bi", "8g", 0.0574, 0.3001, 0.5073], ["F", "2c", 0, 0.5, 0.25], ["F", "8g", 0.0629, 0.3582, 0.8948], ["F", "8g", 0.0892, 0.8531, 0.6751], ["F", "8g", 0.1169, 0.7677, 0.2719]]}}, "values": {"formation_energy_eV_per_atom": -2.687, "energy_above_hull_meV_per_atom": 0, "cohesive_energy_eV_per_atom": 3.88, "band_gap_eV": 5.72, "gap_is_direct": false, "least_direct_gap_eV": 5.91, "density_g_per_cm3": 7.18, "volume_Å3_per_atom": 14.42, "magnetic_order": "none", "formation_energy_with_spin_orbit_eV_per_atom": -2.554, "band_gap_with_spin_orbit_eV": 4.92, "least_direct_gap_with_spin_orbit_eV": 5.1, "dimensions_of_bonding": 3, "is_polar": false, "nearest_neighbours_Å": {"Bi–F": 2.19, "K–F": 2.56}, "neighbours": {"K": "8 F (4 at 2.56 and 4 at 2.94 Å) [4 more F at 3.39 Å]", "Bi": "9 F at 2.19 to 2.72 Å", "F1": "4 Bi at 2.48 Å", "F2": "3 Bi (1 at 2.28, 1 at 2.46 and 1 at 2.61 Å)", "F3": "2 Bi at 2.19 and 2.38 Å and 1 K at 2.56 Å", "F4": "3 Bi (1 at 2.22, 1 at 2.69 and 1 at 2.72 Å) and 1 K at 2.94 Å"}, "shortest_distances_of_other_pairs_Å": {"Bi–Bi": 3.79}, "lowest_mixture_of_other_formulas": [{"formula": "KBi2F7", "space_group": "C2/m", "share_of_atoms": 0.556, "formation_energy_eV_per_atom": -2.727, "structure_is_by_analogy": true}, {"formula": "BiF3", "space_group": "Pnma", "share_of_atoms": 0.444, "formation_energy_eV_per_atom": -2.612, "structure_is_from": "the Materials Project"}], "energy_above_that_mixture_meV_per_atom": -11}, "notes_on_the_results": {"notes": ["Through its 9 F, Bi shares a face with 1 Bi, edges with 6 Bi, and corners with 2 Bi. That count leaves out K.", "The relaxed crystal is itself among the listed phases, one built by analogy with a form of KSb₄F₁₃.", "No moments survive from a start with parallel spins.", "The band gap is indirect, from the zone-boundary point k = (0.5, 0.5, 0) to a point near k = (0, 0, 0.57). The least direct gap lies at a point near k = (0, 0, 0.54). Here k is in the reciprocal axes of the conventional cell."]}, "run_times": {"relaxation_and_ground_state": ["The learned potential PET-MAD, first guess at the structure, which DFT may not use (18 atoms): 9 s on 4 vCPUs (AMD EPYC).", "r²SCAN single point, 3 runs (18 atoms): from 10 s (32 k-points) to 28 s (160 k-points) on 4 vCPUs (Intel Xeon), summing to 53 s.", "r²SCAN relaxation (18 atoms, 32 k-points, 5 steps): 21 s on 4 vCPUs (Intel Xeon).", "r²SCAN single point with band energies, 2 runs (18 atoms, 32 k-points): 26 s (bands at 43 k-points) and 27 s (bands at 28 k-points) on 4 vCPUs (Intel Xeon).", "r²SCAN+SOC single point with band energies, 2 runs (18 atoms, 32 k-points): 15 s (bands at 11 k-points) and 17 s (with a search for the band edges over many further k-points) on 16 vCPUs (Intel Xeon).", "Together these used 18 vCPU-minutes."]}}